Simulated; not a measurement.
{"formula": "Sc4In2O9", "space_group": "P-3c1", "property": "point defect", "of": {"defect": "Mg on Sc's site", "site": ["Sc", "4d", "1/3", "2/3", 0.3116]}, "method": {"name": "HSE06 supercell at one k-point, with the atoms held where r²SCAN left them after a search in PBEsol, and corrected for its size", "program": "VASP 6.6.1, with our DFT code for the band gap and the permittivities, and pydefect 0.10.1 for the correction", "known_error": "Only two deep acceptors' levels were checked, which were 0.06 and 0.13 eV deeper than measured; it binds localised holes less deeply than our study in r²SCAN, by up to 2 eV in the widest gaps."}, "notes": ["Charges from +1 to −1 were calculated, in a supercell of 120 atoms whose images lie 10.8 Å apart. There, at one mean-value k-point, away from Γ, VASP relaxed eleven defect structures with PBEsol, and then, with r²SCAN, the best at each charge that the defect held. A relaxation stops, often at its first step in the second functional, once it is predicted to gain under 4 meV more in the first or 8 meV in the second, and that gain is counted. One that runs out of steps may have up to 50 meV left. The size correction (after Kumagai and Oba) uses a static permittivity of 15.8 to 17.3 by axis. Of two sites it is on the one that is lowest at a charge of −1, by 0.14 eV in PBEsol. Its other charges were started only there, and on another site its levels may differ.", "Only the nearest neighbours are listed, so longer bonds may be left out.", "The remaining notes are on the crystal's structure and ground state.", "The gap in r²SCAN is typically 20 to 30% too narrow, by our tests."], "caution": "Some of these results are doubtful; see the notes after them.", "structure": {"cell": {"a": 5.382, "c": 14.412}, "sites": [["Sc", "4d", "1/3", "2/3", 0.022], ["Sc", "4d", "1/3", "2/3", 0.3116], ["In", "4c", 0, 0, 0.1426], ["O", "6f", 0.3069, 0, 0.25], ["O", "12g", 0.0339, 0.3764, 0.9177]], "relaxed_in": "r²SCAN", "starting_structure": "a calculated one from the Alexandria database"}, "values": {"host_band_gap_eV": 5.43, "stable_charges": [0, -1], "further_charges_may_be_stable": true, "transition_levels": [{"charges": "0/-1", "above_valence_band_eV": 0.67, "below_conduction_band_eV": 4.76}]}, "ground_state": {"method": "r²SCAN", "program": "our DFT code", "energy_above_hull_meV_per_atom": 45, "magnetic_order": "none"}, "notes_on_the_results": {"notes": ["VASP then ran HSE06 on two of the defect's structures and on the perfect cell, with the atoms held. Those are the states that were stable in r²SCAN or might become so, and the hybrid hasn't tested any other charge. The valence-band top is the perfect cell's highest level, moved by r²SCAN's step from its k-point to the true top, and the gap of 5.4 eV is HSE06's by our DFT code.", "As the Fermi level rises through the gap, the defect's charge goes from 0 to −1. (0/−1) lies 0.67 eV above the valence-band top and 4.76 eV below the conduction-band bottom. No positive state was found to be stable in the gap (but no starting structure put a second hole into the first one's distortion).", "Counting from the valence-band top, the study from r²SCAN's energies, in the same gap, has (0/−1) at 0.94 eV. That study's energy at a charge of 0 isn't plain r²SCAN's, whose self-interaction tends to spread a carrier. The trapped hole's energy is taken from its orbital, as calculated in the same structure without that carrier.", "At a charge of −1, it has 6 O at 2.07 to 2.22 Å, where Sc had 6 O at 2.07 to 2.20 Å. At a charge of 0, with one unpaired electron and 77% of the atoms' spin on one O, it has 6 O at 2.06 to 2.22 Å, where Sc had 6 O at 2.07 to 2.20 Å.", "With self-interaction taken out, the study in r²SCAN traps a hole 0.94 eV from the valence-band top, at a charge of 0. Methods can differ by half an eV or more on such a carrier, even on one structure.", "HSE06 often makes so wide a gap too narrow, by a few tenths of an eV or, in the widest, by over 2 eV, so levels may lie further from one edge or both than is given, and one just inside the true gap may be missed."]}, "run_times": {"this_property": ["Our DFT code, r²SCAN single point (30 atoms, 36 k-points): 14 s on 4 vCPUs (Intel Xeon).", "Our DFT code, HSE06 single point (30 atoms, 36 k-points): 87 s on 16 vCPUs (AMD EPYC).", "Our DFT code, r²SCAN single point with band energies (30 atoms, 72 k-points, bands at 4 k-points): 19 s on 4 vCPUs (AMD EPYC).", "Our DFT code, r²SCAN DFPT Γ-point phonons, permittivity and Born charges with their ground state (30 atoms, 36 k-points, further k-points of its own for the field's response): 64 s on 16 vCPUs (AMD EPYC).", "pydefect, finite-size charge corrections, 18 runs: 2 to 3 s each on 4 vCPUs, summing to 40 s.", "Its runs, timed or not, include those on the perfect crystal, and the semilocal search for the defect's structures."]}}